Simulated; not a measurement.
{"formula": "Co3Ni", "space_group": "Pmmn", "property": "magnetocrystalline anisotropy and orbital moments", "method": {"name": "r²SCAN with spin–orbit coupling, in the projected form, by second variation, summed by tetrahedra, without the spins' canting", "program": "dft", "known_error": "On 20 ferromagnetic metals in our tests, given their measured structures and orders, it had the measured easy direction for 16 and the anisotropy constant within a factor of two for 10, but another order can reverse its sign. r²SCAN has no unique form for spins that can tilt. On 60 random magnets with small cells, in the DFT code but with smearing, older PAW data and coarser k-meshes, the spin–orbit part in its multicollinear form, which we trust less, differed from the projected form's by a median of 21%, and had the other sign for 6."}, "notes": ["The anisotropy is for 0 K, and includes the dipolar energy. We haven't tested the orbital moments against measurements.", "An element's sites are numbered as they come in the structure.", "The remaining notes are on the crystal's structure and ground state.", "r²SCAN puts the magnetic metals Cr, Fe and Co too low in energy beside many of their compounds, so one that has been made can seem unstable, most of all where that element is among its competing phases.", "r²SCAN can give a metal moments that are too large, or that the real one lacks, and can choose the wrong order."], "caution": "Some of these results are doubtful; see the notes after them.", "values": {"anisotropy_constant_MJ_per_m3": 0.038, "anisotropy_energy_meV_per_magnetic_atom": 0.0025, "easy_axis": "c", "hard_axis": "b", "direction_is_clear_of_the_k_point_error": false, "spin_magnetisation_T": 1.65, "orbital_moments_μB": {"spins along c": {"Co1": 0.072, "Co2": 0.076, "Ni": 0.036}, "spins along a": {"Co1": 0.075, "Co2": 0.077, "Ni": 0.038}}}, "structure": {"origin_choice": 2, "cell": {"a": 3.999, "b": 4.961, "c": 4.271}, "sites": [["Co", "2a", 0.25, 0.25, 0.17], ["Co", "4e", 0.25, 0.502, 0.6671], ["Ni", "2b", 0.25, 0.75, 0.1691]], "relaxed_in": "r²SCAN", "starting_structure": "a calculated one from the Alexandria database"}, "ground_state": {"method": "r²SCAN", "program": "dft", "energy_above_hull_meV_per_atom": 6, "magnetic_order": "ferromagnetic"}, "notes_on_the_results": {"notes": ["Spin–orbit coupling is added to the collinear state by second variation. In r²SCAN the spin moments within atomic spheres are Co1 1.91, Co2 1.94, Ni 0.72 μB. The magnetic atoms are taken to be those of Co1, Co2 and Ni.", "The easiest direction comes out as c. Spins along a cost 0.0025 meV per magnetic atom more, and along b, the hardest, 0.0032. The barrier between the first two is K = 0.0382 MJ/m³, to within about 0.0222 from the k-points and how they are summed. K is too near its error, so which direction is easier isn't settled.", "In meV per magnetic atom, the energy along a less that along c is made of +0.0006 from spin–orbit coupling in second variation with smearing, +0.0029 from removing the smearing and −0.0010 from the dipolar fields between the atoms (without a sample's shape). Half the change in each element's spin–orbit energy is Co +0.0108, Ni −0.0096. That splits what two elements cause together equally between them, and would add up to the first part if second order were exact. The shares leave out what removing the smearing adds, so they are at best a rough guide to which element causes the anisotropy.", "Orbital moments are means over a site's atoms, projected on orthogonalised (Löwdin) atomic orbitals, in second variation, and positive where parallel to the atom's spin.", "The anisotropy field 2|K|/M would be 0.058 T and the hardness 0.13, but no field, magnetic hardness or energy product is given as a value, since K's sign isn't settled.", "The elements' parts nearly cancel, so second variation may be far off a self-consistent result.", "The dipolar part is summed over the spin density of the run without spin–orbit coupling. It leaves out each atom's field on itself, taking an atom to be all the points that lie nearest to it. With touching spheres as the atoms, it would be −0.0011 meV per magnetic atom, in place of −0.0010.", "In its projected form, r²SCAN sees the spin density only along the direction that is being tested, so a tilt of the spins away from that direction has no exchange field. Symmetry lets the spins cant when they lie along some of these directions. The projected form leaves out the energy of that canting, which can exceed the whole anisotropy, and reverse its sign.", "The finest k-mesh has 4,000 points. The directions' energies are summed on it by tetrahedra, which have no smearing but converge more slowly with the k-mesh. The density, the spin and orbital moments and the elements' shares have a Gaussian smearing of 0.1 eV. The PAW data and the cutoff, of 561 eV, are the defaults of the DFT code.", "The remaining notes are on the crystal's structure and ground state.", "The crystal lies 6 meV per atom above another structure of this formula, one from the Materials Project in space group P6_3/mmc."]}, "run_times": {"this_property": ["r²SCAN single point (8 atoms, 500 k-points, spin-polarised): 31 s on 4 vCPUs (Intel Xeon).", "NumPy and SciPy, dipolar sum over the spin density: 4 s on 4 vCPUs (Intel Xeon).", "r²SCAN single point with force-theorem magnetic anisotropy, continued from the converged state (8 atoms, 500 k-points, 4,000-point k-mesh for the non-self-consistent bands, spin-polarised): 5.7 min on 4 vCPUs (Intel Xeon).", "Together these used 25 vCPU-minutes."]}}